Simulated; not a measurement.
{"formula": "Mg(BF4)2", "space_group": "C2/m", "property": "one free layer's structure and bands, and the energy to peel it off the crystal", "method": {"name": "r²SCAN+rVV10, with HSE06 for the gap that is marked so", "program": "dft", "known_error": "In our tests its exfoliation energies lay within the wide scatter of measurements for three crystals and 35% under the one measurement for a fourth, the gaps of 11 monolayers were on average a fifth narrower than tunnelling spectra give on a substrate (which itself narrows them), and the ionisation energies of three dichalcogenides were within 0.15 eV of the usual values on a substrate, so that with the narrow gaps their affinities came out 0.4 to 0.6 eV too large, while wide-gap BN's ionisation energy was 1.5 eV too small. Those tests were all without HSE06."}, "notes": ["Energies are for each Å² that the layer has in the crystal.", "Here k is in the reciprocal vectors of the layer's cell.", "The layer's values leave out spin–orbit coupling.", "The shortest contact between the crystal's layers is F–F.", "The layer was relaxed with about 14 Å of vacuum between its images, keeping its symmetry, and wasn't tested for distortions or unstable vibrations. Its cell is converged to about 0.3% by its stress, with any steps made between relaxations in fixed cells.", "The space group and the ground state are the bulk crystal's, as are the sizes of the errors in the later notes, though their warnings about the method hold for the layer too.", "The remaining notes are on the crystal's structure and ground state.", "The gap of a halide in r²SCAN+rVV10 is typically 25 to 35% too narrow, by our tests."], "caution": "Some of these results are doubtful; see the notes after them.", "values": {"exfoliation_energy_meV_per_Å2": 17.6, "exfoliation_energy_meV_per_atom": 36, "exfoliation_energy_without_relaxing_the_layer_meV_per_Å2": 23.7, "layer_band_gap_eV": 9.4, "layer_gap_is_direct": null, "layer_least_direct_gap_eV": 9.44, "layer_least_direct_gap_at": "Γ", "layer_band_gap_hse06_eV": 10.76, "layer_ionisation_energy_eV": 11.16, "layer_electron_affinity_eV": 1.75, "layer_magnetic_order": "none", "layer_thickness_between_outermost_nuclei_Å": 5.43, "layer_strain_when_freed_percent": {"least": -8.8, "greatest": 0.9}, "layer_spacing_in_the_crystal_Å": 5.43, "shortest_contact_between_layers_Å": 2.83}, "structure": {"free_layer": {"layer_group_in_its_standard_setting": "c2/m11", "cell": {"a": 4.747, "b": 4.747, "gamma": 114.45}, "columns": ["element", "x", "y", "height_Å"], "atoms": [["Mg", 0.0, 0.0, 0.0], ["B", 0.3572, 0.6428, -1.538], ["B", 0.6428, 0.3572, 1.538], ["F", 0.2794, 0.7206, -2.713], ["F", 0.2377, 0.3166, -1.347], ["F", 0.6834, 0.7623, -1.347], ["F", 0.2405, 0.7595, -0.441], ["F", 0.7595, 0.2405, 0.441], ["F", 0.3166, 0.2377, 1.347], ["F", 0.7623, 0.6834, 1.347], ["F", 0.7206, 0.2794, 2.713]], "relaxed_in": "r²SCAN+rVV10"}, "bulk_crystal": {"cell": {"a": 8.75, "b": 5.094, "c": 5.433, "beta": 89.83}, "sites": [["Mg", "2a", 0, 0, 0], ["B", "4i", 0.3407, 0, 0.2979], ["F", "4i", 0.2017, 0, 0.1639], ["F", "4i", 0.3171, 0, 0.543], ["F", "8j", 0.0748, 0.2758, 0.777]], "relaxed_in": "r²SCAN+rVV10", "starting_structure": "a calculated one, made by putting other elements into a structure from the Materials Project or the Crystallography Open Database and relaxing it with the learned potential PET-OMat"}}, "ground_state": {"method": "r²SCAN+rVV10", "program": "dft", "energy_above_hull_meV_per_atom": 0, "magnetic_order": "none"}, "notes_on_the_results": {"notes": ["The layer changes its shape when it's freed, with atoms moving by up to 0.5 Å.", "The layer's gap comes out indirect, with its valence top at k = (0.5, −0.5) and its conduction bottom at Γ, but by under 0.1 eV, too little for the method to settle.", "In HSE06, by the DFT code, at the same positions and without spin–orbit coupling, the layer's gap is 10.76 eV, direct or nearly so. The crystal's gap in HSE06 is 10.82 eV."]}, "run_times": {"this_property": ["r²SCAN+rVV10 single point, 5 runs (11 atoms): from 7 s (5×5×5 k-mesh) to 13 s (25 k-points, cell with vacuum) on 4 vCPUs (AMD EPYC), summing to 50 s.", "r²SCAN+rVV10 relaxation in a fixed cell, 9 runs (11 atoms, 25 k-points, cell with vacuum): from 4 s to 10 s (both of those: 7 steps) on 16 vCPUs (AMD EPYC), summing to 67 s.", "r²SCAN+rVV10 single point with band energies (11 atoms, 25 k-points, bands at 63 k-points, cell with vacuum): 8 s on 16 vCPUs (AMD EPYC).", "r²SCAN+rVV10 single point with band energies (11 atoms, 25 k-points, bands at 20 k-points, cell with vacuum): 8 s on 4 vCPUs (AMD EPYC).", "HSE06 single point with band energies, 2 runs (11 atoms): 12 s (48 k-points, bands at 3 k-points) and 13 s (16 k-points, bands at 1 k-point, cell with vacuum) on 16 vCPUs (AMD EPYC).", "Together these used 31 vCPU-minutes."]}}